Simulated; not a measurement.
{"formula": "CuIn2S4", "space_group": "I-4", "property": "relaxed structure and formation energy", "method": {"name": "r²SCAN", "program": "dft", "known_error": "On compounds other than oxides and halides in our tests, it missed measured formation enthalpies by 0.06 eV per atom and volumes by 1.6% on average. Its competing phases and elements may have used any of our builds. Put on one zero, their energies agreed within 0.13 meV per atom in nine of ten, but about one magnetic run in fifty ended in another state."}, "notes": ["A learned potential took the relaxation's first steps, and DFT finished it. No distortion of lower symmetry was looked for, except any that an order of spins or orbitals brings, so the crystal may be unstable against one.", "The hull is built from a list of measured and predicted phases of these elements, in the same method. Most of those were relaxed by a learned potential and then loosely by DFT, which in a few left the potential's cell as it was.", "In our tests the cohesive energies of 22 transition metals missed by 0.4 eV per atom on average, and a compound carries its elements' errors in proportion.", "The states at the Fermi level are averaged over about 0.1 eV.", "A label such as In1 counts that element's sites, in the structure's order.", "The formation energy is relative to fcc Cu, tetragonal In and orthorhombic S₈."], "caution": "Some of these results are doubtful; see the notes after them.", "structure": {"cell": {"a": 5.394, "c": 11.268}, "sites": [["Cu", "2a", 0, 0, 0], ["In", "2b", 0, 0, 0.5], ["In", "2c", 0, 0.5, 0.25], ["S", "8g", 0.216, 0.2518, 0.874]], "relaxed_in": "r²SCAN", "before_relaxation": {"source": "a calculated one from the Open Quantum Materials Database", "space_group": "I-4", "cell": {"a": 5.439, "c": 11.178}, "sites": [["Cu", "2a", 0, 0, 0], ["In", "2b", 0, 0, 0.5], ["In", "2c", 0, 0.5, 0.25], ["S", "8g", 0.2131, 0.2546, 0.8731]]}}, "values": {"formation_energy_eV_per_atom": -0.543, "energy_above_hull_meV_per_atom": 101, "cohesive_energy_eV_per_atom": 3.47, "band_gap_eV": 0.0, "states_at_fermi_level_per_eV_per_atom": 0.75, "unenhanced_sommerfeld_coefficient_mJ_per_K2_per_mol_of_atoms": 1.76, "density_g_per_cm3": 4.27, "volume_Å3_per_atom": 23.42, "magnetic_order": "ferromagnetic", "kind_of_order_is_decided_in_this_method": false, "net_moment_μB_per_formula_unit": 0.81, "dimensions_of_bonding": 3, "is_polar": false, "nearest_neighbours_Å": {"Cu–S": 2.28, "In–S": 2.48}, "neighbours": {"Cu": "4 S at 2.28 Å [CuS₄ tetrahedron, angles 103 to 113°]", "In1": "4 S at 2.48 Å [InS₄ tetrahedron]", "In2": "4 S at 2.48 Å [InS₄ tetrahedron]", "S": "1 Cu at 2.28 Å and 2 In at 2.48 Å"}, "shortest_distances_of_other_pairs_Å": {"Cu–In": 3.81, "In–In": 3.9}, "lowest_mixture_of_other_formulas": [{"formula": "CuIn5S8", "space_group": "F-43m", "share_of_atoms": 0.667, "formation_energy_eV_per_atom": -0.738, "structure_is_from": "the Materials Project"}, {"formula": "Cu2InS3", "space_group": "Fdd2", "share_of_atoms": 0.286, "formation_energy_eV_per_atom": -0.535, "structure_is_from": "Alexandria"}, {"formula": "S", "share_of_atoms": 0.048}], "energy_above_that_mixture_meV_per_atom": 101}, "notes_on_the_results": {"notes": ["In a separate calculation of its elastic constants at 0 K, a strain lowered the structure's energy, so it came out mechanically unstable. These values are for it undistorted.", "Through its 4 S, Cu shares corners with 8 In. Through its 4 S, each In shares corners with 4 Cu and 4 In (In–S–In 104°).", "Another structure of this formula, one from the Materials Project in space group Fd-3m, lies 35 meV per atom below the crystal. That structure has a formation energy of −0.579 eV per atom and 20.8 Å³ per atom, and is listed with 14 atoms in its primitive cell. On its own mesh of k-points, that structure's gap is zero in r²SCAN.", "The magnetic order is undecided, since the lowest states are too close to rank with confidence. DFT often gives a metal weak moments that the real one lacks, so this one's may not be real."]}, "run_times": {"relaxation_and_ground_state": ["The learned potential PET-MAD, first guess at the structure, which DFT may not use (7 atoms): 13 s on 4 vCPUs (AMD EPYC).", "r²SCAN single point, 8 runs: from 8 s (7 atoms, 75 k-points, spin-polarised) to 17 s (14 atoms, 100 k-points, spin-polarised, light settings) on 4 vCPUs (AMD EPYC), summing to 91 s.", "r²SCAN single point, 4 runs (spin-polarised): from 11 s to 21 s (both of those: 14 atoms, 128 k-points, light settings) on 16 vCPUs (AMD EPYC), summing to 65 s.", "r²SCAN relaxation (7 atoms, 245 k-points, spin-polarised, 5 steps): 15 s on 16 vCPUs (AMD EPYC).", "r²SCAN single point with band energies, 2 runs (7 atoms, 600 k-points, spin-polarised): 12 s (bands at 3 k-points) and 20 s (bands at 168 k-points) on 16 vCPUs (AMD EPYC).", "Together these used 37 vCPU-minutes."]}}